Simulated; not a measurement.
{"material": "amorphous Si₇₃Mg₂₇ oxynitride with 69% N", "family": "silicate glasses and oxynitrides", "design": {"base": "Si", "second": "Mg", "second_percent": 27, "third": null, "third_percent": 0, "fourth": null, "fourth_percent": 0, "nitrogen": 69}, "nominal_atomic_percent": {"Mg": 11.81, "N": 38.82, "O": 17.44, "Si": 31.93}, "method": "The learned potential PET-MAD-S 1.6 cooled 6 melts of about 101 atoms (starting temperature 3800 to 4300 K) at 84 to 95 K/ps, with its pressure corrected to DFT's, to 45% of their starting temperature, and then to 300 K in a few ps. r²SCAN+rVV10 then relaxed each glass's atoms and volume at 0 K. Springs kept the hot anions from pairing. So fast a quench leaves more disorder than a real glass has, and the composition may really crystallise or unmix. VASP then calculated the cells in r²SCAN+rVV10 at one k-point, without spin. A cell counts as relaxed if no force is over 0.15 eV/Å. A learned potential proposes how the ions follow a strain or a field, and directions in which it slides are pinned. That can leave one cell's modulus a fifth too high. The moduli are Voigt's averages, an upper bound. Neighbours are counted within 1.32 times the cation's usual distance to its three nearest anions, and their means are over the cations. The mean bond length averages each kind of bond's median. The formation energy is from the elements' crystals and molecules, whose runs had their own cutoff and k-meshes, with no correction. The electrons' responses are plain r²SCAN's. The spectrum is of independent electrons on a finer mesh, with the empty bands raised by HSE06's shift. Tauc's line is fitted where α is 30,000 to 200,000 per cm, and no gap is given where it ends well below the cells' lowest transitions. The index is at 633 nm, from ε∞ in a finite field, with that spectrum's dispersion.", "check_against_measurements": {"summary": "Against measurements on dense films and bulk glasses of oxides and oxynitrides, this method's mean error, and its root-mean-square error in a change, were: density 1% low and 5% (45 cases); Young's modulus 18% low and 21% (29 cases); index 1% high and 3% (34 cases); dielectric constant κ 3% low and 37% (76 cases); Tauc gap 13% low and 23% (31 cases, and 1 with no value). Over amorphous materials of all sorts, they were 1% high and 2% for 50 bond lengths, and 1% high and 13% for 53 coordination numbers. No formation energy or thermal conductivity was compared.", "properties": {"density": {"bar": "met", "least_change_taken_as_resolved": "12%"}, "Young's modulus": {"bar": "missed, with an error in a change of 21% (23% among films), against a bar of 11% and 64% for predicting no change", "least_change_taken_as_resolved": "26%"}, "refractive index": {"bar": "missed, with an error in a change of 4.1% among films, against a bar of 3.5% and 19% for predicting no change", "least_change_taken_as_resolved": "7%"}, "dielectric constant κ": {"bar": "missed, with an error in a change of 37% (45% among films), against a bar of 15% and 90% for predicting no change", "least_change_taken_as_resolved": "57%"}, "Tauc gap": {"bar": "missed, with an error in a change of 23%, against a bar of 9% and 39% for predicting no change", "least_change_taken_as_resolved": "26%"}, "mean bond length": {"bar": "missed, with an error in a change of 2.7% among films, against a bar of 2% and 22% for predicting no change", "least_change_taken_as_resolved": "4%"}, "mean coordination number": {"bar": "missed, with an error in a change of 13% (15% among films), against a bar of 10% and 69% for predicting no change", "least_change_taken_as_resolved": "17%"}}}, "density_g_per_cm3": {"mean": 2.919, "standard_error": 0.027, "cells": 6}, "youngs_modulus_gpa": {"mean": 182.926, "standard_error": 5.886, "cells": 6}, "refractive_index": {"mean": 1.893, "standard_error": 0.009, "cells": 4}, "static_dielectric_constant": {"mean": 9.296, "standard_error": 0.125, "cells": 4}, "tauc_gap_ev": {"mean": 4.652, "standard_error": 0.156, "cells": 4}, "mean_coordination": {"mean": 4.229, "standard_error": 0.032, "cells": 6}, "mean_bond_length_angstrom": {"mean": 1.841, "standard_error": 0.005, "cells": 6}, "formation_energy_ev_per_atom": {"mean": -1.642, "standard_error": 0.008, "cells": 6}, "reuss_lower_bound_on_youngs_modulus_gpa": 171.642, "neighbours": {"Mg": {"N": {"number": 3.208, "median_distance_angstrom": 2.151}, "O": {"number": 1.639, "median_distance_angstrom": 2.079}}, "N": {"Mg": {"number": 0.979, "median_distance_angstrom": 2.151}, "Si": {"number": 2.483, "median_distance_angstrom": 1.726}}, "O": {"Mg": {"number": 1.113, "median_distance_angstrom": 2.079}, "Si": {"number": 1.792, "median_distance_angstrom": 1.671}}, "Si": {"N": {"number": 3.021, "median_distance_angstrom": 1.726}, "O": {"number": 0.979, "median_distance_angstrom": 1.671}}}, "spectrum": {"note": "Near and below the gap it includes the defect states that so fast a quench leaves.", "photon_energy_ev": [3.7, 4.2, 4.7, 5.2, 5.7, 6.2, 6.7, 7.2, 7.7], "epsilon_2": [0.0, 0.009, 0.033, 0.173, 0.359, 0.641, 1.124, 1.655, 2.314]}, "notes_on_the_results": {"remarks": ["HSE06's highest filled and lowest empty levels at Γ, which may be a defect's, lie 4.03, 4.15, 4.17, 4.29 eV apart in the cells. It puts the six levels on each side of the gap 0.92 eV further apart, on average, than r²SCAN does.", "Tauc's line is fitted to the cells' mean r²SCAN spectrum of independent electrons, raised by that much, where α is 30,000 to 200,000 cm⁻¹. α first reaches 10,000 cm⁻¹ at 4.90 eV and 100,000 cm⁻¹ at 6.30 eV.", "The cells' own indices are 1.886, 1.889, 1.917, 1.878, and those cells' mean density is 2.923 g/cm³."]}, "run_times": ["melt and quench on the learned potential PET-MAD-S 1.6 (with VASP's single points, to correct its pressure), 6 runs (98 to 103 atoms): 4,610 to 7,007 s each on 4 vCPUs (AMD EPYC).", "r²SCAN+rVV10 relaxation in VASP, 6 runs (98 to 103 atoms): 186 to 627 s each on 16 vCPUs (AMD EPYC, Intel Xeon).", "r²SCAN response to a field in VASP, 4 runs (98 to 103 atoms): 522 to 1,266 s each on 16 vCPUs (AMD EPYC, Intel Xeon).", "r²SCAN+rVV10 force constants in VASP, 4 runs (98 to 103 atoms): 473 to 819 s each on 16 vCPUs (AMD EPYC).", "r²SCAN+rVV10 elastic constants in VASP, 6 runs (98 to 103 atoms): 565 to 1,083 s each on 16 vCPUs (AMD EPYC, Intel Xeon).", "HSE06 levels in VASP, 4 runs (98 to 103 atoms): 98 to 141 s each on 16 vCPUs (AMD EPYC, Intel Xeon).", "r²SCAN optical spectrum in VASP, 4 runs (98 to 103 atoms): 323 to 524 s each on 16 vCPUs (AMD EPYC, Intel Xeon)."]}